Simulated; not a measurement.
{"formula": "TiRh4Zn2Al", "space_group": "P4/mmm", "property": "relaxed structure and formation energy", "method": {"name": "r²SCAN", "program": "dft", "known_error": "On alloys and other crystals with few anions or none in our tests, it missed measured formation enthalpies by 0.05 eV per atom and volumes by 1.5% on average. Its competing phases and elements may have used any of our builds. Put on one zero, their energies agreed within 0.13 meV per atom in nine of ten, but about one magnetic run in fifty ended in another state."}, "notes": ["A learned potential took the relaxation's first steps, and DFT finished it. No distortion of lower symmetry was looked for, except any that an order of spins or orbitals brings, so the crystal may be unstable against one.", "The hull is built from a list of measured and predicted phases of these elements, in the same method. Most of those were relaxed by a learned potential and then loosely by DFT, which in a few left the potential's cell as it was.", "In our tests the cohesive energies of 22 transition metals missed by 0.4 eV per atom on average, and a compound carries its elements' errors in proportion.", "The states at the Fermi level are averaged over about 0.1 eV.", "A label such as Zn1 counts that element's sites, in the structure's order.", "Our list of phases has no other structure of this formula, so none was compared."], "values": {"formation_energy_eV_per_atom": -0.867, "energy_above_hull_meV_per_atom": 0, "cohesive_energy_eV_per_atom": 4.99, "band_gap_eV": 0.0, "states_at_fermi_level_per_eV_per_atom": 0.21, "unenhanced_sommerfeld_coefficient_mJ_per_K2_per_mol_of_atoms": 0.5, "density_g_per_cm3": 9.49, "volume_Å3_per_atom": 13.5, "magnetic_order": "none", "dimensions_of_bonding": 3, "is_polar": false, "nearest_neighbours_Å": {"Rh–Al": 2.58, "Rh–Zn": 2.58, "Ti–Rh": 2.61}, "neighbours": {"Ti": "8 Rh at 2.61 Å and 6 Zn (4 at 2.99 and 2 at 3.01 Å)", "Rh": "4 Zn (2 at 2.58 and 2 at 2.61 Å), 2 Al at 2.58 Å, 2 Ti at 2.61 Å and 6 Rh (1 at 2.97, 4 at 2.99 and 1 at 3.06 Å)", "Zn1": "8 Rh at 2.58 Å, 4 Al at 2.99 Å and 2 Ti at 3.01 Å", "Zn2": "8 Rh at 2.61 Å, 4 Ti at 2.99 Å and 2 Al at 3.01 Å", "Al": "8 Rh at 2.58 Å and 6 Zn (4 at 2.99 and 2 at 3.01 Å)"}, "lowest_mixture_of_other_formulas": [{"formula": "Rh3ZnAl2", "space_group": "P4/mmm", "share_of_atoms": 0.375, "formation_energy_eV_per_atom": -0.984, "structure_is_from": "OQMD"}, {"formula": "TiRh3Zn2", "space_group": "Cmmm", "share_of_atoms": 0.375, "formation_energy_eV_per_atom": -0.743, "structure_is_from": "Alexandria"}, {"formula": "TiRh2Zn", "space_group": "Fm-3m", "share_of_atoms": 0.25, "formation_energy_eV_per_atom": -0.856, "structure_is_from": "the Materials Project"}], "energy_above_that_mixture_meV_per_atom": -6}, "structure": {"cell": {"a": 4.233, "c": 6.029}, "sites": [["Ti", "1a", 0, 0, 0], ["Rh", "4i", 0, 0.5, 0.2541], ["Zn", "1b", 0, 0, 0.5], ["Zn", "1c", 0.5, 0.5, 0], ["Al", "1d", 0.5, 0.5, 0.5]], "relaxed_in": "r²SCAN", "before_relaxation": {"source": "a calculated one from the Open Quantum Materials Database", "space_group": "P4/mmm", "cell": {"a": 4.266, "c": 6.092}, "sites": [["Ti", "1a", 0, 0, 0], ["Rh", "4i", 0, 0.5, 0.2536], ["Zn", "1b", 0, 0, 0.5], ["Zn", "1c", 0.5, 0.5, 0], ["Al", "1d", 0.5, 0.5, 0.5]]}}, "notes_on_the_results": {"notes": ["The formation energy is relative to ω-Ti (lower in r²SCAN than its usual form), fcc Rh, hcp Zn and fcc Al.", "No lower state came from starting with parallel or opposed spins."]}, "run_times": {"relaxation_and_ground_state": ["The learned potential PET-MAD, first guess at the structure, which DFT may not use (8 atoms): 10 s on 4 vCPUs (Intel Xeon).", "r²SCAN single point, 11 runs: from 5 s (8 atoms, 294 k-points, light settings) to 39 s (16 atoms, 144 k-points, spin-polarised, light settings) on 4 vCPUs (Intel Xeon), summing to 2.6 min.", "r²SCAN single point, 2 runs (16 atoms, spin-polarised, light settings): 5 s (144 k-points) and 7 s (150 k-points) on 16 vCPUs (AMD EPYC).", "r²SCAN relaxation (8 atoms, 360 k-points, 6 steps): 27 s on 4 vCPUs (Intel Xeon).", "r²SCAN single point with band energies (8 atoms, 392 k-points, bands at 207 k-points): 26 s on 4 vCPUs (Intel Xeon).", "Together these used 18 vCPU-minutes."]}}